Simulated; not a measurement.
{"material": "amorphous SiO₂/largely crystalline HfO₂ with an oxide layer of 50% Ba and 50% W", "family": "dipole layers between amorphous silica and largely crystalline hafnia", "design": {"dopant": "Ba", "codopant": "W", "share": 50}, "added_cations_1e14_per_cm2": {"Ba": 3.63, "W": 3.63}, "method": "Learned potentials made this structure. NEP89 quenched the two films, and PET-MAD relaxed them, and then, with every mass set to 25 u, melted the middle of the stack at 5000 K, held it at 3200 K for 4.5 ps, cooled it to 1400 K in 9 ps and then to 100 K, and relaxed it. r²SCAN at 500 eV (PAW, Γ point, dipole correction) then relaxed it for up to 12 steps, towards 0.12 eV/Å. Atoms tagged 0 stayed where the potentials put them, and those tagged 2 moved as one body. The undoped stacks' and crystalline oxides' values were calculated beforehand in the DFT code, with the same PAW files. A threshold shift is the vacuum step of a blank, which is the same stack with a layer of HfO₂, less this stack's.", "check_against_measurements": "This method missed its check: for six elements, differences between mean shifts were 0.32 V off, where 0.25 was allowed and predicting no change gives 0.44. That supports a large change's direction, and not its size. The other quantities are unchecked. No measured shift was compared for Ba. No measured shift was compared for W.", "limits": "There is no silicon channel, gate metal or fixed charge, and the layer was put at the interface by hand. The potentials have no explicit long-range electrostatics. PET-MAD's energies favour large dipoles more than r²SCAN's do, so it probably exaggerates differences between layers. The slab's free faces can set its gap. The melt's height is fixed by an assumed volume for each oxide, which the added thickness mostly repeats.", "note": "This is one small glass. Its step scatters from glass to glass by 0.6 to 1.2 V, depending on the layer, so only the mean of many is a prediction. A state's shares are as the DFT code divides it among the atoms, and another division would give other shares.", "zero_of_the_shifts": "The blank only adds HfO₂ to HfO₂, which should shift nothing, yet its vacuum step lies 0.26 ± 0.05 V from that of the stack with no layer, for an unknown cause. So the zero of these shifts is unsure by about that much, and those from the blank were mostly more negative than the measured ones.", "threshold_shift_of_all_cells_V": {"mean": -0.804, "standard_error": 0.086, "cells": 128, "mean_from_the_stack_with_no_layer": -0.54}, "r2SCAN": {"vacuum_step_hafnia_less_silica_eV": -0.397, "slab_gap_eV": 3.657, "highest_filled_state_shares": {"Si": 0.0, "O": 0.95, "Hf": 0.05, "W": 0.0, "Ba": 0.0}, "lowest_empty_state_shares": {"Si": 0.0, "O": 0.4, "Hf": 0.03, "W": 0.55, "Ba": 0.02}, "threshold_shift_V": -1.22, "largest_force_left_eV_per_angstrom": 0.108, "dopants": {"Ba": {"effective_coordination_number": 7.16, "oxygen_bond_angstrom": 2.79, "share_of_its_oxygens_on_Si": 0.24, "share_of_its_oxygens_on_Hf": 0.32}, "W": {"effective_coordination_number": 4.05, "oxygen_bond_angstrom": 1.801, "share_of_its_oxygens_on_Si": 0.06, "share_of_its_oxygens_on_Hf": 0.29}}, "Si_O_Si_bridges": 48, "oxygens_on_one_Si": 1, "O_O_bonds": 0}, "structure_from_the_learned_potentials": {"cell_angstrom": [10.5, 10.5, 30.0], "elements": "Si O Si O O O O O O Si O O O O Si Si O Si O Si O O O O Si O Si Si O O Si O O Si Si Si O O O Si O Si O O O Si Si Si Si O O O O O O O O O O O Si Si O O Si O O Si O O O O Hf O O O O O O O O O O O Hf Hf Hf O Hf O O O O O Hf Hf O O Hf O Hf O O O Hf O O O O Hf Hf O O Hf O O O O Hf Hf O O Hf Hf O O Hf O O Hf O O O Hf Hf O O O Hf O Hf O Hf O O W O O Ba O O Ba O O W O Ba Ba O W O O O O O O O W", "tags": "111010101100101011100001100001100000100110101101111001101110001000011100111121222112111212221112212122221211222122212111211211122111122112212222111111111111111111111111", "positions_angstrom": [[5.693, 8.219, 11.484], [10.056, 1.149, 9.999], [2.778, 8.651, 11.476], [9.895, 1.526, 6.04], [6.285, 2.909, 12.212], [2.95, 8.216, 5.318], [4.186, 7.981, 12.099], [3.954, 6.67, 8.743], [9.11, 2.8, 11.977], [9.696, 1.312, 11.592], [7.539, 0.433, 5.272], [5.524, 9.154, 5.243], [1.568, 7.557, 11.601], [8.316, 4.594, 7.684], [7.103, 0.039, 11.11], [4.426, 3.384, 8.566], [3.954, 1.495, 12.065], [7.226, 4.543, 8.841], [1.928, 1.956, 10.495], [0.412, 2.685, 6.583], [1.203, 8.597, 7.229], [1.874, 0.763, 8.207], [1.94, 2.366, 6.167], [7.389, 5.962, 9.642], [8.025, 6.256, 11.096], [10.326, 4.081, 6.018], [7.068, 9.426, 5.713], [8.041, 10.284, 8.313], [0.317, 2.795, 8.212], [5.553, 8.298, 9.873], [2.169, 1.288, 12.008], [9.375, 7.399, 7.263], [2.1, 6.208, 6.812], [9.219, 7.242, 5.646], [4.06, 9.236, 5.972], [2.875, 1.327, 7.017], [0.513, 0.965, 12.388], [3.12, 4.274, 8.237], [8.546, 5.795, 5.321], [7.693, 3.475, 11.6], [6.154, 9.652, 12.083], [1.636, 7.568, 6.039], [7.021, 7.323, 11.812], [5.764, 4.244, 8.212], [7.586, 3.449, 9.981], [5.142, 2.18, 11.259], [8.265, 1.59, 6.148], [4.217, 8.239, 8.966], [0.584, 6.976, 10.435], [4.525, 3.17, 10.156], [7.734, 9.835, 9.81], [0.289, 7.352, 5.113], [3.415, 0.221, 5.974], [1.92, 8.641, 14.576], [3.041, 8.884, 9.878], [9.588, 9.929, 7.977], [7.845, 5.003, 12.134], [6.092, 1.119, 10.473], [8.381, 0.444, 11.99], [7.849, 1.303, 7.727], [10.303, 8.498, 8.027], [2.657, 5.803, 8.287], [1.443, 6.002, 9.428], [7.112, 9.356, 7.345], [8.732, 4.411, 6.14], [4.313, 8.902, 7.524], [8.168, 8.371, 5.112], [0.921, 1.654, 9.233], [2.495, 10.1, 12.125], [0.046, 8.218, 9.573], [4.19, 2.051, 7.663], [7.878, 3.098, 5.647], [4.266, 9.866, 19.566], [2.873, 6.133, 19.102], [4.603, 3.066, 20.472], [0.58, 9.544, 17.336], [0.872, 4.194, 24.887], [5.989, 5.72, 19.222], [4.374, 4.194, 24.887], [0.873, 9.443, 24.888], [9.625, 1.785, 22.878], [5.211, 8.739, 18.154], [7.059, 7.2, 15.906], [7.873, 9.442, 24.887], [8.066, 9.902, 19.512], [9.649, 7.632, 17.755], [6.131, 7.012, 20.82], [4.375, 9.443, 24.888], [2.724, 7.205, 20.795], [6.124, 9.76, 23.068], [6.122, 1.787, 22.878], [9.625, 9.76, 23.067], [2.121, 3.655, 15.994], [7.252, 8.512, 20.509], [0.969, 4.835, 19.52], [2.623, 8.292, 24.458], [4.37, 7.003, 24.825], [7.953, 9.169, 17.624], [9.624, 3.043, 24.46], [6.731, 4.147, 15.225], [4.374, 5.628, 23.357], [7.876, 4.194, 24.888], [7.876, 7.001, 24.828], [4.375, 1.753, 24.835], [7.873, 4.807, 19.369], [2.623, 4.512, 23.069], [0.888, 4.894, 13.99], [4.495, 8.343, 20.855], [9.624, 4.507, 23.065], [6.124, 3.043, 24.461], [9.624, 8.292, 24.459], [7.973, 0.654, 21.238], [0.874, 7.001, 24.832], [4.375, 0.381, 23.362], [2.618, 7.038, 22.874], [2.51, 3.561, 19.178], [0.874, 1.752, 24.834], [6.133, 0.468, 19.301], [9.61, 2.214, 20.739], [0.844, 10.168, 19.293], [2.626, 1.79, 22.88], [4.324, 0.624, 21.236], [2.614, 2.088, 20.693], [2.624, 3.045, 24.462], [0.889, 0.64, 21.121], [2.311, 8.829, 19.697], [4.231, 4.725, 19.329], [6.125, 4.51, 23.07], [6.125, 7.036, 22.876], [6.164, 1.798, 20.81], [7.683, 3.083, 20.616], [0.894, 3.165, 21.024], [9.605, 0.957, 19.116], [7.875, 0.378, 23.36], [0.873, 5.63, 23.358], [1.096, 5.965, 21.146], [4.292, 5.785, 21.218], [7.874, 1.751, 24.83], [0.875, 0.38, 23.361], [6.371, 10.037, 15.566], [7.876, 5.627, 23.358], [9.627, 7.036, 22.876], [6.124, 8.293, 24.458], [2.625, 9.764, 23.071], [9.655, 6.452, 11.094], [0.666, 9.587, 15.435], [5.185, 1.995, 16.138], [4.473, 4.654, 17.197], [8.836, 5.688, 14.725], [10.279, 7.625, 15.869], [9.968, 2.876, 15.131], [2.343, 6.427, 16.067], [9.697, 3.876, 19.317], [6.93, 3.353, 17.968], [6.069, 8.536, 16.483], [9.861, 8.796, 19.531], [8.347, 1.102, 16.235], [3.998, 0.025, 14.477], [0.544, 6.241, 18.152], [5.789, 3.57, 16.583], [7.751, 5.763, 21.153], [2.718, 0.758, 19.135], [1.51, 0.673, 15.425], [4.517, 8.133, 15.693], [8.418, 6.123, 18.021], [2.184, 2.37, 13.328], [9.638, 10.017, 14.677], [1.14, 3.255, 14.612]]}, "structure_after_r2SCAN": {"cell_angstrom": [10.5, 10.5, 30.0], "elements": "Si O Si O O O O O O Si O O O O Si Si O Si O Si O O O O Si O Si Si O O Si O O Si Si Si O O O Si O Si O O O Si Si Si Si O O O O O O O O O O O Si Si O O Si O O Si O O O O Hf O O O O O O O O O O O Hf Hf Hf O Hf O O O O O Hf Hf O O Hf O Hf O O O Hf O O O O Hf Hf O O Hf O O O O Hf Hf O O Hf Hf O O Hf O O Hf O O O Hf Hf O O O Hf O Hf O Hf O O W O O Ba O O Ba O O W O Ba Ba O W O O O O O O O W", "tags": "111010101100101011100001100001100000100110101101111001101110001000011100111121222112111212221112212122221211222122212111211211122111122112212222111111111111111111111111", "positions_angstrom": [[5.726, 8.271, 11.436], [10.124, 1.192, 10.091], [2.744, 8.59, 11.446], [9.895, 1.526, 6.04], [6.233, 2.875, 12.184], [2.95, 8.216, 5.318], [4.217, 8.06, 12.061], [3.954, 6.67, 8.743], [9.045, 2.848, 12.037], [9.762, 1.417, 11.676], [7.539, 0.433, 5.272], [5.524, 9.154, 5.243], [1.59, 7.443, 11.561], [8.316, 4.594, 7.684], [7.25, 0.033, 11.118], [4.426, 3.384, 8.566], [4.058, 1.182, 11.803], [7.224, 4.553, 8.84], [1.995, 1.923, 10.529], [0.412, 2.685, 6.583], [1.203, 8.597, 7.229], [1.874, 0.763, 8.207], [1.94, 2.366, 6.167], [7.372, 5.974, 9.626], [8.009, 6.256, 11.087], [10.326, 4.081, 6.018], [7.068, 9.426, 5.713], [8.041, 10.284, 8.313], [0.317, 2.795, 8.212], [5.553, 8.369, 9.834], [2.312, 1.183, 12.032], [9.375, 7.399, 7.263], [2.1, 6.208, 6.812], [9.219, 7.242, 5.646], [4.06, 9.236, 5.972], [2.875, 1.327, 7.017], [0.598, 1.303, 12.539], [3.12, 4.274, 8.237], [8.546, 5.795, 5.321], [7.625, 3.488, 11.599], [6.242, 9.678, 12.064], [1.636, 7.568, 6.039], [7.023, 7.354, 11.754], [5.764, 4.244, 8.212], [7.591, 3.465, 9.979], [5.204, 2.073, 11.171], [8.265, 1.59, 6.148], [4.206, 8.242, 8.959], [0.568, 6.922, 10.404], [4.553, 3.117, 10.14], [7.832, 9.79, 9.819], [0.289, 7.352, 5.113], [3.415, 0.221, 5.974], [2.283, 8.153, 14.335], [3.006, 8.852, 9.856], [9.588, 9.929, 7.977], [7.766, 5.015, 12.115], [6.293, 1.127, 10.417], [8.515, 0.422, 12.03], [7.849, 1.303, 7.727], [10.303, 8.498, 8.027], [2.657, 5.803, 8.287], [1.42, 5.96, 9.388], [7.112, 9.356, 7.345], [8.732, 4.411, 6.14], [4.313, 8.902, 7.524], [8.168, 8.371, 5.112], [0.969, 1.677, 9.268], [2.298, 9.991, 12.087], [0.045, 8.189, 9.57], [4.19, 2.051, 7.663], [7.878, 3.098, 5.647], [4.709, 9.009, 19.379], [3.319, 5.282, 18.893], [5.072, 2.211, 20.276], [1.022, 8.818, 17.123], [1.348, 3.344, 24.68], [6.44, 4.852, 18.992], [4.849, 3.345, 24.68], [1.349, 8.594, 24.681], [10.101, 0.935, 22.671], [5.588, 7.893, 17.915], [7.494, 6.528, 15.657], [8.349, 8.593, 24.68], [8.523, 9.063, 19.327], [10.077, 6.864, 17.575], [6.6, 6.132, 20.613], [4.85, 8.593, 24.68], [3.181, 6.354, 20.59], [6.6, 8.911, 22.861], [6.598, 0.938, 22.671], [10.1, 8.91, 22.86], [2.028, 2.719, 16.332], [7.698, 7.641, 20.269], [1.434, 3.996, 19.291], [3.098, 7.443, 24.251], [4.846, 6.153, 24.618], [8.42, 8.398, 17.428], [10.1, 2.194, 24.253], [6.89, 3.862, 14.86], [4.85, 4.778, 23.15], [8.352, 3.344, 24.681], [8.352, 6.152, 24.621], [4.851, 0.904, 24.628], [8.342, 3.984, 19.094], [3.099, 3.662, 22.862], [1.235, 4.008, 14.171], [4.962, 7.47, 20.624], [10.1, 3.658, 22.858], [6.6, 2.193, 24.254], [10.1, 7.442, 24.252], [8.429, -0.175, 21.038], [1.35, 6.152, 24.625], [4.851, -0.469, 23.155], [3.094, 6.189, 22.667], [2.98, 2.716, 19.019], [1.35, 0.903, 24.626], [6.585, -0.385, 19.087], [10.052, 1.393, 20.525], [1.308, 9.353, 19.093], [3.101, 0.941, 22.673], [4.785, -0.238, 21.032], [3.069, 1.241, 20.498], [3.1, 2.195, 24.255], [1.37, -0.204, 20.921], [2.75, 7.988, 19.52], [4.684, 3.871, 19.145], [6.601, 3.661, 22.863], [6.6, 6.186, 22.669], [6.614, 0.934, 20.607], [8.094, 2.215, 20.246], [1.341, 2.318, 20.805], [10.067, 0.13, 18.935], [8.351, -0.472, 23.153], [1.349, 4.78, 23.151], [1.566, 5.101, 20.932], [4.757, 4.924, 21.005], [8.35, 0.902, 24.623], [1.351, -0.47, 23.154], [6.587, 9.305, 15.402], [8.352, 4.777, 23.151], [10.103, 6.186, 22.669], [6.6, 7.443, 24.251], [3.101, 8.914, 22.864], [9.652, 6.379, 11.065], [0.91, 8.86, 15.218], [5.765, 1.411, 15.591], [4.819, 3.812, 16.99], [9.264, 4.945, 14.572], [10.748, 6.925, 15.673], [9.99, 2.206, 15.119], [2.698, 5.606, 15.947], [10.157, 3.063, 19.107], [7.497, 2.685, 17.464], [6.352, 7.736, 16.213], [10.325, 7.971, 19.339], [8.592, 0.268, 16.137], [4.228, -0.437, 14.349], [0.973, 5.465, 17.959], [6.227, 2.986, 16.209], [8.223, 4.895, 20.91], [3.185, -0.081, 18.918], [1.452, 0.13, 15.243], [4.842, 7.257, 15.418], [8.858, 5.353, 17.767], [2.661, 1.777, 13.571], [9.887, 9.132, 14.389], [1.266, 2.334, 14.817]]}, "run_times": ["melt and quench of 2 cells with the learned potential PET-MAD, 64 runs (168 atoms): 2,217 to 6,016 s each on 4 vCPUs (AMD EPYC, Intel Xeon).", "r²SCAN relaxation, 128 runs (168 atoms): 144 to 1,282 s each on 16 vCPUs (AMD EPYC, Intel Xeon).", "HSE06 single point, 4 runs (168 atoms): 447 to 1,241 s each on 16 vCPUs (AMD EPYC, Intel Xeon)."]}